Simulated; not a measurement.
{"formula": "LiCu3Ru2O6", "space_group": "C2/m", "property": "effective masses", "method": {"name": "r²SCAN without spin–orbit coupling or phonons, as the bare bands' conductivity masses, averaged over each edge's carriers at 300 K", "program": "The DFT code and BoltzTraP2 26.3.1"}, "notes": ["A carrier's mass is the harmonic mean over directions.", "The distance to the next band is the least at one k-point, among the states within 0.1 eV of the edge.", "The moments are held in their order, which a real crystal may have lost at 300 K. Another order, even of nearly the same energy, can halve or double a heavy mass.", "The remaining notes are on the crystal's structure and ground state.", "r²SCAN binds monovalent Cu in oxides too weakly against divalent Cu and the metal, by about 0.1 eV for each Cu atom in our test against measurement. So it makes Cu₂O unstable against CuO and Cu, though the real one is stable.", "r²SCAN can choose the wrong magnetic order, or give one to a crystal that really has none."], "caution": "Some of these results are doubtful; see the notes after them.", "structure": {"cell": {"a": 5.132, "b": 8.878, "c": 6.078, "beta": 106.62}, "sites": [["Li", "2a", 0, 0, 0], ["Cu", "2d", 0, 0.5, 0.5], ["Cu", "4h", 0, 0.1745, 0.5], ["Ru", "4g", 0, 0.3336, 0], ["O", "4i", 0.4084, 0, 0.1874], ["O", "8j", 0.1094, 0.1725, 0.813]], "relaxed_in": "r²SCAN", "starting_structure": "a calculated one, made by putting other elements into a structure from the Materials Project or the Crystallography Open Database and relaxing it with the learned potential PET-OMat"}, "values": {"electron_mass_mₑ": 7.6, "electron_masses_by_direction_mₑ": {"along a": 5.5, "along b": 5.6, "normal to the ab plane": 27}, "electron_density_of_states_mass_mₑ": 13, "effective_density_of_conduction_states_at_300_K_per_cm3": 1.2e+21, "distance_to_the_next_conduction_band_of_its_spin_eV": 0.0, "hole_mass_mₑ": 5.2, "hole_masses_by_direction_mₑ": {"along b": 3.4, "at 2° from a": 5.5, "at 2° from the normal to the ab plane": 9.8}, "hole_density_of_states_mass_mₑ": 12, "effective_density_of_valence_states_at_300_K_per_cm3": 1.1e+21, "distance_to_the_next_valence_band_of_its_spin_eV": 0.0}, "ground_state": {"method": "r²SCAN", "program": "dft", "energy_above_hull_meV_per_atom": 15, "magnetic_order": "antiferromagnetic"}, "notes_on_the_results": {"notes": ["The gap of these bands, 0.42 eV, is well under HSE06's, 1.51, but HSE06 can overstate the gaps of such compounds, so either may be the nearer.", "The real crystal may be a metal, without these band edges.", "The magnetic cell is twice as large as the crystal's primitive cell. That folds the bands, so the next band can be the same one, brought from another wavevector.", "The remaining notes are on the crystal's structure and ground state.", "Without a U, the gap in r²SCAN of a compound with moments on an open d shell can be several times too narrow.", "The ground state leaves out spin–orbit coupling, which is strong on Ru, and can change or remove the moments, and with them the order and any gap."], "on_the_method": {"known_error": "We have no test on magnets or on bands as narrow as its electrons' and holes', whose masses depend strongly on the functional, and whose real carriers often hop as small polarons."}}, "run_times": {"this_property": ["r²SCAN single point with band energies, 7 runs (24 atoms, 400 k-points, spin-polarised): from 25 s (bands at 1 k-point) to 3.2 min (bands at 320 k-points) on 16 vCPUs, summing to 11 min.", "BoltzTraP2, band interpolation and Boltzmann transport (24 atoms, 20 bands, 609 irreducible k-points): 37 s on 4 vCPUs (AMD EPYC).", "Together these used 2.9 vCPU-hours."]}}